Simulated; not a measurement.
{"material": "amorphous SiO₂/largely crystalline HfO₂ with an oxide layer of 75% Li and 25% Y", "family": "dipole layers between amorphous silica and largely crystalline hafnia", "design": {"dopant": "Y", "codopant": "Li", "share": 75}, "added_cations_1e14_per_cm2": {"Li": 5.44, "Y": 1.81}, "method": "Learned potentials made this structure. NEP89 quenched the two films, and PET-MAD relaxed them, and then, with every mass set to 25 u, melted the middle of the stack at 5000 K, held it at 3200 K for 4.5 ps, cooled it to 1400 K in 9 ps and then to 100 K, and relaxed it. r²SCAN at 500 eV (PAW, Γ point, dipole correction) then relaxed it for up to 12 steps, towards 0.12 eV/Å. Atoms tagged 0 stayed where the potentials put them, and those tagged 2 moved as one body. The undoped stacks' and crystalline oxides' values were calculated beforehand in the DFT code, with the same PAW files. A threshold shift is the vacuum step of a blank, which is the same stack with a layer of HfO₂, less this stack's.", "check_against_measurements": "This method missed its check: for six elements, differences between mean shifts were 0.32 V off, where 0.25 was allowed and predicting no change gives 0.44. That supports a large change's direction, and not its size. The other quantities are unchecked. No measured shift was compared for Li. Measured with Y alone, in other stacks: −0.14 V for 0.1 nm of its oxide, and −0.22 V for 0.7 nm (Zheng et al., IEEE Transactions on Electron Devices, 2022).", "limits": "There is no silicon channel, gate metal or fixed charge, and the layer was put at the interface by hand. The potentials have no explicit long-range electrostatics. PET-MAD's energies favour large dipoles more than r²SCAN's do, so it probably exaggerates differences between layers. The slab's free faces can set its gap. The melt's height is fixed by an assumed volume for each oxide, which the added thickness mostly repeats.", "note": "This is one small glass. Its step scatters from glass to glass by 0.6 to 1.2 V, depending on the layer, so only the mean of many is a prediction. A state's shares are as the DFT code divides it among the atoms, and another division would give other shares.", "zero_of_the_shifts": "The blank only adds HfO₂ to HfO₂, which should shift nothing, yet its vacuum step lies 0.26 ± 0.05 V from that of the stack with no layer, for an unknown cause. So the zero of these shifts is unsure by about that much, and those from the blank were mostly more negative than the measured ones.", "threshold_shift_of_all_cells_V": {"mean": -0.751, "standard_error": 0.082, "cells": 127, "mean_from_the_stack_with_no_layer": -0.49}, "r2SCAN": {"vacuum_step_hafnia_less_silica_eV": 0.137, "slab_gap_eV": 4.246, "highest_filled_state_shares": {"O": 0.95, "Si": 0.0, "Hf": 0.04, "Y": 0.0, "Li": 0.0}, "lowest_empty_state_shares": {"O": 0.65, "Si": 0.16, "Hf": 0.11, "Y": 0.02, "Li": 0.05}, "threshold_shift_V": -2.033, "largest_force_left_eV_per_angstrom": 0.062, "dopants": {"Li": {"effective_coordination_number": 3.23, "oxygen_bond_angstrom": 1.991, "share_of_its_oxygens_on_Si": 0.53, "share_of_its_oxygens_on_Hf": 0.47}, "Y": {"effective_coordination_number": 5.53, "oxygen_bond_angstrom": 2.297, "share_of_its_oxygens_on_Si": 0.5, "share_of_its_oxygens_on_Hf": 0.6}}, "Si_O_Si_bridges": 44, "oxygens_on_one_Si": 8, "O_O_bonds": 0}, "structure_from_the_learned_potentials": {"cell_angstrom": [10.5, 10.5, 28.0], "elements": "O O O O Si Si O Si Si Si Si O O Si O O O O Si O O O Si O O O Si Si O Si Si Si Si O O O O Si O O O Si O Si O O O O Si O O O O O O Si Si O Si O O O O O Si O O O O Si O O Hf O O O O O O O O O O O O O O Hf O Hf O Hf O O Hf O O O O O Hf Hf O Hf O O O O O Hf O Hf Hf Hf O Hf O Hf O Hf O O O O O O Hf Hf Hf O Hf O O O Hf Hf Hf O O O O Hf Hf O O O Y Li O O Li O Y Li Li O Li Li", "tags": "11100110101111110100100100100100010101110111101110000011010011101010010111211112112221122211221212112121222222211222121212121112221211212112111211111111111111", "positions_angstrom": [[1.536, 3.454, 10.892], [9.617, 3.866, 14.683], [1.053, 7.018, 13.506], [1.158, 9.436, 7.337], [10.282, 9.322, 8.143], [4.904, 1.922, 12.516], [5.652, 0.466, 12.284], [3.871, 9.848, 6.651], [1.874, 2.047, 11.619], [7.702, 5.45, 6.603], [4.383, 0.024, 9.404], [3.861, 7.495, 10.702], [1.142, 6.072, 10.922], [8.794, 4.398, 13.455], [5.557, 7.126, 14.042], [8.453, 2.94, 12.699], [6.388, 6.367, 6.404], [10.208, 9.37, 9.724], [8.786, 3.986, 8.996], [4.925, 8.612, 6.482], [10.241, 4.553, 9.319], [4.45, 1.598, 8.973], [5.206, 7.167, 7.164], [9.963, 10.07, 12.233], [5.641, 7.363, 8.729], [8.546, 9.056, 5.564], [5.867, 5.834, 13.121], [4.771, 2.083, 7.46], [7.656, 3.997, 5.868], [1.214, 4.75, 9.989], [1.164, 9.407, 5.726], [3.706, 4.853, 8.06], [9.131, 0.048, 5.966], [4.673, 5.099, 9.378], [3.899, 6.18, 7.124], [7.91, 3.7, 10.281], [9.299, 10.493, 7.596], [7.495, 2.675, 11.434], [7.547, 9.148, 11.656], [4.727, 4.759, 13.562], [9.624, 7.906, 7.683], [0.536, 9.965, 11.022], [3.5, 2.012, 11.711], [8.912, 8.831, 12.539], [5.929, 10.078, 9.748], [0.422, 7.996, 5.317], [3.603, 10.15, 10.721], [5.922, 6.159, 11.448], [5.054, 6.534, 10.104], [3.931, 3.467, 7.228], [6.352, 2.299, 7.327], [4.395, 0.877, 6.416], [0.125, 0.099, 5.26], [2.744, 9.601, 5.467], [9.816, 5.171, 12.454], [3.205, 8.784, 11.481], [9.46, 7.758, 6.047], [7.405, 5.295, 13.537], [7.792, 2.586, 6.674], [8.871, 6.288, 5.827], [8.752, 8.522, 14.072], [7.715, 1.166, 10.89], [8.264, 4.156, 17.231], [8.246, 1.367, 5.684], [6.694, 10.426, 11.154], [8.867, 2.793, 7.885], [1.308, 1.737, 13.091], [2.251, 5.004, 8.758], [7.91, 5.144, 8.208], [0.243, 6.485, 12.242], [3.472, 9.816, 8.239], [1.19, 0.892, 10.651], [1.904, 2.452, 17.474], [0.681, 7.588, 16.905], [1.502, 9.45, 22.737], [5.585, 3.65, 16.566], [3.152, 5.99, 19.083], [8.207, 7.865, 17.004], [5.65, 5.988, 18.328], [6.745, 5.951, 22.74], [3.188, 9.452, 19.013], [0.727, 4.205, 17.087], [1.817, 7.699, 20.921], [9.56, 9.454, 22.688], [9.556, 5.959, 22.695], [9.568, 7.556, 11.694], [0.434, 5.975, 18.815], [5.597, 0.702, 22.309], [4.347, 4.209, 20.727], [8.189, 5.955, 21.218], [3.327, 7.662, 16.991], [1.917, 5.904, 17.38], [4.347, 0.702, 20.722], [7.073, 4.204, 20.924], [9.724, 4.252, 18.593], [7.072, 0.703, 20.924], [3.251, 4.175, 17.318], [4.303, 5.962, 22.685], [3.291, 0.625, 16.959], [3.232, 2.308, 19.043], [5.601, 4.203, 22.312], [4.585, 0.654, 18.507], [7.071, 7.704, 20.927], [4.73, 4.206, 18.609], [1.82, 0.702, 20.92], [9.599, 0.703, 20.734], [9.559, 2.453, 22.689], [6.746, 9.454, 22.74], [1.818, 4.206, 20.915], [2.935, 9.451, 21.204], [4.304, 9.454, 22.677], [7.376, 9.639, 17.426], [1.873, 9.406, 17.316], [0.354, 0.701, 22.315], [9.598, 4.206, 20.735], [5.597, 7.703, 22.313], [2.634, 5.497, 15.358], [0.355, 4.202, 22.316], [8.477, 6.003, 19.124], [0.352, 7.7, 22.319], [0.363, 9.376, 18.725], [1.501, 5.948, 22.738], [5.711, 9.209, 18.486], [1.502, 2.455, 22.731], [5.966, 2.964, 11.866], [6.04, 0.704, 17.018], [7.189, 2.466, 17.403], [2.938, 5.953, 21.207], [8.187, 9.453, 21.216], [4.304, 2.454, 22.676], [9.896, 0.75, 18.623], [6.746, 2.453, 22.736], [1.975, 9.305, 15.275], [8.55, 0.798, 17.065], [8.189, 2.453, 21.215], [9.722, 7.611, 18.524], [2.936, 2.455, 21.202], [2.348, 2.698, 15.437], [5.78, 2.472, 18.872], [9.6, 7.7, 20.734], [8.428, 2.393, 19.094], [4.019, 3.888, 15.261], [4.498, 7.596, 18.645], [4.346, 7.702, 20.724], [8.401, 9.549, 19.091], [3.518, 9.007, 13.021], [2.711, 0.716, 14.563], [10.036, 2.175, 13.731], [1.59, 8.78, 11.276], [0.812, 0.731, 17.071], [0.054, 8.076, 14.937], [0.431, 2.491, 18.899], [3.142, 7.486, 14.551], [7.37, 7.467, 14.703], [0.857, 4.208, 15.162], [4.536, 2.05, 14.088], [7.392, 5.885, 17.6], [9.026, 7.526, 9.872]]}, "structure_after_r2SCAN": {"cell_angstrom": [10.5, 10.5, 28.0], "elements": "O O O O Si Si O Si Si Si Si O O Si O O O O Si O O O Si O O O Si Si O Si Si Si Si O O O O Si O O O Si O Si O O O O Si O O O O O O Si Si O Si O O O O O Si O O O O Si O O Hf O O O O O O O O O O O O O O Hf O Hf O Hf O O Hf O O O O O Hf Hf O Hf O O O O O Hf O Hf Hf Hf O Hf O Hf O Hf O O O O O O Hf Hf Hf O Hf O O O Hf Hf Hf O O O O Hf Hf O O O Y Li O O Li O Y Li Li O Li Li", "tags": "11100110101111110100100100100100010101110111101110000011010011101010010111211112112221122211221212112121222222211222121212121112221211212112111211111111111111", "positions_angstrom": [[1.505, 3.377, 10.829], [9.702, 3.734, 14.549], [1.041, 6.888, 13.435], [1.158, 9.436, 7.337], [10.282, 9.322, 8.143], [4.91, 1.823, 12.393], [5.688, 0.385, 12.16], [3.871, 9.848, 6.651], [1.887, 1.961, 11.526], [7.702, 5.45, 6.603], [4.4, 0.012, 9.385], [3.874, 7.432, 10.705], [1.167, 6.01, 10.895], [8.822, 4.273, 13.371], [5.616, 7.012, 14.037], [8.448, 2.809, 12.641], [6.388, 6.367, 6.404], [10.227, 9.301, 9.716], [8.786, 3.986, 8.996], [4.925, 8.612, 6.482], [10.243, 4.565, 9.271], [4.45, 1.598, 8.973], [5.206, 7.167, 7.164], [9.965, 10.0, 12.192], [5.641, 7.363, 8.729], [8.546, 9.056, 5.564], [5.909, 5.742, 13.091], [4.771, 2.083, 7.46], [7.656, 3.997, 5.868], [1.21, 4.7, 9.962], [1.164, 9.407, 5.726], [3.706, 4.853, 8.06], [9.131, 0.048, 5.966], [4.695, 5.082, 9.354], [3.899, 6.18, 7.124], [7.926, 3.681, 10.275], [9.299, 10.493, 7.596], [7.504, 2.59, 11.361], [7.582, 9.083, 11.542], [4.756, 4.664, 13.475], [9.624, 7.906, 7.683], [0.557, 9.913, 11.0], [3.515, 1.975, 11.582], [8.917, 8.742, 12.462], [5.95, 10.045, 9.638], [0.422, 7.996, 5.317], [3.65, 10.094, 10.706], [5.967, 6.114, 11.423], [5.085, 6.503, 10.099], [3.931, 3.467, 7.228], [6.352, 2.299, 7.327], [4.395, 0.877, 6.416], [0.125, 0.099, 5.26], [2.744, 9.601, 5.467], [9.784, 5.069, 12.329], [3.242, 8.737, 11.469], [9.46, 7.758, 6.047], [7.439, 5.17, 13.5], [7.792, 2.586, 6.674], [8.871, 6.288, 5.827], [8.754, 8.404, 13.984], [7.746, 1.11, 10.758], [8.232, 3.832, 17.01], [8.246, 1.367, 5.684], [6.739, 10.363, 11.037], [8.867, 2.793, 7.885], [1.334, 1.574, 12.976], [2.251, 5.004, 8.758], [7.91, 5.144, 8.208], [0.221, 6.383, 12.18], [3.472, 9.816, 8.239], [1.204, 0.82, 10.536], [1.864, 2.177, 17.294], [0.639, 7.314, 16.735], [1.463, 9.139, 22.524], [5.552, 3.371, 16.39], [3.114, 5.71, 18.88], [8.149, 7.554, 16.755], [5.615, 5.689, 18.124], [6.706, 5.641, 22.526], [3.158, 9.154, 18.813], [0.707, 3.92, 16.908], [1.778, 7.389, 20.707], [9.521, 9.144, 22.474], [9.517, 5.648, 22.481], [9.587, 7.479, 11.615], [0.39, 5.688, 18.627], [5.558, 0.391, 22.095], [4.308, 3.898, 20.514], [8.15, 5.644, 21.004], [3.293, 7.382, 16.79], [1.866, 5.627, 17.209], [4.308, 0.391, 20.509], [7.033, 3.893, 20.711], [9.682, 3.954, 18.381], [7.032, 0.392, 20.71], [3.221, 3.911, 17.133], [4.264, 5.651, 22.472], [3.27, 0.324, 16.75], [3.204, 2.013, 18.831], [5.562, 3.893, 22.098], [4.558, 0.352, 18.305], [7.032, 7.393, 20.713], [4.706, 3.904, 18.42], [1.781, 0.391, 20.707], [9.56, 0.393, 20.52], [9.52, 2.142, 22.475], [6.707, 9.143, 22.526], [1.778, 3.895, 20.701], [2.896, 9.14, 20.99], [4.265, 9.144, 22.464], [7.331, 9.333, 17.189], [1.829, 9.123, 17.161], [0.315, 0.391, 22.102], [9.559, 3.895, 20.522], [5.557, 7.392, 22.099], [2.583, 5.245, 15.173], [0.316, 3.892, 22.102], [8.432, 5.697, 18.894], [0.313, 7.39, 22.105], [0.318, 9.087, 18.544], [1.462, 5.638, 22.525], [5.669, 8.912, 18.254], [1.462, 2.145, 22.518], [5.968, 2.871, 11.75], [5.994, 0.413, 16.807], [7.15, 2.152, 17.209], [2.898, 5.643, 20.993], [8.148, 9.143, 21.003], [4.265, 2.144, 22.463], [9.85, 0.456, 18.415], [6.706, 2.142, 22.522], [1.91, 9.05, 15.117], [8.514, 0.488, 16.844], [8.15, 2.142, 21.001], [9.665, 7.314, 18.317], [2.897, 2.144, 20.988], [2.346, 2.438, 15.272], [5.746, 2.164, 18.679], [9.56, 7.39, 20.52], [8.387, 2.08, 18.88], [3.994, 3.668, 15.116], [4.477, 7.296, 18.447], [4.307, 7.391, 20.511], [8.348, 9.23, 18.856], [3.561, 8.941, 13.011], [2.747, 0.434, 14.446], [10.074, 2.021, 13.654], [1.627, 8.751, 11.277], [0.786, 0.448, 16.893], [0.106, 7.95, 14.822], [0.387, 2.198, 18.703], [3.148, 7.257, 14.451], [7.507, 7.221, 14.739], [0.957, 3.963, 14.991], [4.548, 1.899, 13.956], [7.353, 5.56, 17.367], [9.108, 7.452, 9.781]]}, "run_times": ["melt and quench of 2 cells with the learned potential PET-MAD, 64 runs (158 atoms): 1,985 to 5,179 s each on 4 vCPUs (AMD EPYC, Intel Xeon).", "r²SCAN relaxation, 127 runs (158 atoms): 90 to 595 s each on 16 vCPUs (AMD EPYC, Intel Xeon).", "HSE06 single point, 4 runs (158 atoms): 403 to 1,016 s each on 16 vCPUs (AMD EPYC, Intel Xeon)."]}